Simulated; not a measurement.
{"formula": "As2Se2S", "space_group": "C2/m", "property": "phonon spectrum", "method": {"name": "harmonic phonons by finite displacements in r²SCAN+rVV10", "program": "The DFT code for the forces and phonopy 4.13 for the interpolation, with our own scripts for the force constants and sums", "known_error": "In our tests of r²SCAN on insulators without moments, the highest optical frequency at Γ, without any longitudinal shift, was typically 1.3% from the measured one (91 crystals) and the entropy at 298 K 1.2% (62), with nine in ten within about 6 and 4%, but one soft polar mode was 30% too low."}, "notes": ["The force constants are from frozen waves at 6 distinct wavevectors, on a superlattice that is at least 7 Å across. One 10.5 Å across wasn't run, since it might have passed our limits on one calculation's memory, time or number of runs.", "The LO–TO splitting is from Born charges and ε∞ found by perturbation theory with r²SCAN.", "The optical frequencies at Γ are without the shift of the longitudinal modes.", "The sums over the modes are given whether or not the crystal survives to each temperature, and leave out anharmonicity and thermal expansion.", "An instability between the calculated wavevectors could be missed, as could a weak one to a uniform strain.", "The Debye temperature is that of a Debye spectrum with the same mean frequency, and can lie far from the usual one, which rests on the sound waves.", "The dispersion's lines are in the reciprocal axes of the conventional cell, and run from Γ up to the wave that doubles the primitive cell. A point with * is interpolated, which is least sure for the lowest branches, and can make a real mode imaginary. At ζ = 0 the longitudinal modes have their shift for that direction. On a superlattice under 10 Å across, a low mode with * can be off by half or more, as one was in our test of HfVGe. Here the interpolation may well make the lowest modes too soft.", "Wavevectors q are in the reciprocal axes of the conventional cell."], "caution": "Some of these results are doubtful; see the notes after them.", "structure": {"cell": {"a": 20.328, "b": 3.684, "c": 6.697, "beta": 108.7}, "sites": [["As", "4i", 0.1452, 0, 0.3189], ["As", "4i", 0.3272, 0, 0.1258], ["Se", "4i", 0.0879, 0, 0.9375], ["Se", "4i", 0.4243, 0, 0.597], ["S", "4i", 0.2545, 0, 0.7811]], "relaxed_in": "r²SCAN+rVV10", "starting_structure": "a calculated one from the Alexandria database"}, "values": {"has_imaginary_modes": false, "highest_frequency_cm-1": 345, "optical_frequencies_at_gamma_cm-1": [47, 50, 57, 59, 71, 75, 94, 98, 99, 114, 122, 130, 133, 153, 164, 164, 176, 189, 195, 211, 217, 242, 248, 252, 260, 304, 328], "highest_longitudinal_frequency_at_gamma_cm-1": 345, "frequencies_at_zone_boundary_cm-1": {"q = (0, 0, 1/2)": [14, 30, 47, 50, 57, 59, 61, 66, 69, 91, 102, 103, 108, 117, 120, 142, 153, 164, 165, 167, 189, 194, 215, 219, 240, 248, 256, 263, 303, 329], "q = (1, 0, 0)": [17, 17, 34, 37, 49, 53, 58, 72, 75, 95, 95, 99, 114, 122, 132, 133, 150, 164, 166, 178, 189, 195, 216, 219, 246, 248, 252, 265, 304, 336], "q = (1/2, 1/2, 1/2)": [22, 27, 78, 78, 79, 82, 87, 89, 98, 99, 107, 108, 120, 122, 142, 142, 153, 154, 169, 170, 186, 187, 211, 212, 224, 225, 240, 242, 306, 306], "q = (1, 0, 1/2)": [28, 29, 36, 50, 53, 61, 67, 69, 69, 92, 100, 103, 105, 111, 120, 138, 153, 164, 166, 168, 189, 195, 219, 219, 243, 249, 259, 261, 303, 328], "q = (1/2, 1/2, 0)": [38, 41, 70, 76, 79, 82, 88, 90, 94, 97, 112, 113, 116, 116, 139, 140, 153, 153, 168, 170, 187, 188, 216, 216, 224, 225, 235, 236, 303, 304]}, "dispersion_cm-1": {"(ζ, 0, 0)": {"ζ = 0": [0, 0, 0, 47, 50, 57, 59, 71, 75, 94, 98, 99, 114, 122, 130, 133, 153, 164, 164, 176, 189, 195, 217, 221, 242, 248, 252, 267, 304, 335], "ζ = 1/2*": [11, 12, 18, 45, 50, 55, 58, 71, 75, 95, 96, 99, 114, 122, 131, 133, 151, 164, 165, 177, 189, 195, 217, 220, 244, 248, 252, 266, 304, 335], "ζ = 1": [17, 17, 34, 37, 49, 53, 58, 72, 75, 95, 95, 99, 114, 122, 132, 133, 150, 164, 166, 178, 189, 195, 216, 219, 246, 248, 252, 265, 304, 336]}, "(0, ζ, 0)": {"ζ = 0": [0, 0, 0, 47, 50, 57, 59, 75, 76, 94, 99, 114, 122, 130, 131, 133, 164, 164, 176, 187, 195, 211, 217, 241, 242, 248, 252, 260, 304, 328], "ζ = 1/2*": [38, 41, 70, 76, 78, 82, 87, 90, 94, 97, 111, 114, 115, 118, 139, 140, 152, 154, 168, 170, 187, 188, 216, 216, 224, 225, 235, 236, 303, 304], "ζ = 1": [17, 17, 34, 37, 49, 53, 58, 72, 75, 95, 95, 99, 114, 122, 132, 133, 150, 164, 166, 178, 189, 195, 216, 219, 246, 248, 252, 265, 304, 336]}, "(0, 0, ζ)": {"ζ = 0": [0, 0, 0, 47, 50, 57, 66, 71, 75, 94, 98, 102, 114, 122, 130, 133, 153, 164, 164, 176, 189, 195, 217, 235, 242, 252, 252, 261, 304, 343], "ζ = 1/4*": [18, 22, 30, 48, 52, 54, 63, 68, 72, 96, 100, 101, 113, 120, 121, 142, 154, 160, 162, 175, 190, 195, 218, 223, 245, 248, 255, 260, 304, 336], "ζ = 1/2": [14, 30, 47, 50, 57, 59, 61, 66, 69, 91, 102, 103, 108, 117, 120, 142, 153, 164, 165, 167, 189, 194, 215, 219, 240, 248, 256, 263, 303, 329]}}, "density_of_states": {"bin_width_cm-1": 20, "percent_of_modes": [1, 5, 8, 8, 11, 10, 7, 8, 7, 8, 6, 8, 6, 0, 1, 5, 1, 0]}, "mean_frequency_cm-1": 149, "mean_frequency_by_element_cm-1": {"As": 139, "Se": 127, "S": 211}, "debye_temperature_of_the_mean_frequency_K": 285, "widest_gap_cm-1": 27, "branch_groups": [{"branches": 28, "range_cm-1": [0, 271], "kinetic_energy_percent": {"Se": 43, "As": 41, "S": 16}}, {"branches": 2, "range_cm-1": [298, 345], "kinetic_energy_percent": {"S": 72, "As": 25}}], "zero_point_energy_meV_per_atom": 27.7, "vibrational_free_energy_meV_per_atom": {"50 K": 27, "100 K": 21, "200 K": -2, "298 K": -37, "600 K": -186, "1000 K": -443}, "vibrational_entropy_J_per_K_mol_atoms": {"50 K": 6.0, "100 K": 15.1, "200 K": 29.0, "298 K": 38.2, "600 K": 55.1, "1000 K": 67.8}, "isochoric_heat_capacity_J_per_K_mol_atoms": {"50 K": 9.2, "100 K": 17.0, "200 K": 22.3, "298 K": 23.7, "600 K": 24.6, "1000 K": 24.8}, "isochoric_specific_heat_at_298_K_J_per_g_K": 0.348, "mean_on_site_force_constant_N_per_m": {"As": 112, "Se": 94, "S": 93}, "rms_displacement_along_one_axis_at_298_K_Å": null, "rms_displacement_along_one_axis_at_0_K_Å": null, "rms_displacement_by_axis_at_298_K_Å": null}, "ground_state": {"method": "r²SCAN+rVV10", "program": "dft", "energy_above_hull_meV_per_atom": 39, "magnetic_order": "none"}, "notes_on_the_results": {"notes": ["No mode is imaginary at the wavevectors that were calculated. Between them the interpolation dips to 9i cm⁻¹ in a few modes, which is probably its own error. Calculated directly at q = (4/5, 2/5, −2/5), where it gave 8i, the lowest mode is 39 cm⁻¹.", "The zone's boundary is listed only where a wave doubles the cell. The softest mode there has 57% of its kinetic energy on Se, 33% on As and 11% on S, and moves the atoms mostly along b.", "The displacements are unsettled and may be far off, and the sums at 50 to 200 K are less sure than the rest, since they rest on the longest waves, which the interpolation makes too soft.", "The remaining notes are on the crystal's structure and ground state.", "The crystal's relaxation moved far from the starting structure.", "Another structure of this formula, one from our own calculations in space group P1, whose strongest bonds, judged by their lengths, form layers, lies 38 meV per atom below the crystal.", "At its size, the gap in r²SCAN+rVV10 is typically 20 to 40% too narrow, by our tests, and can be under half the real one."]}, "run_times": {"this_property": ["r²SCAN+rVV10 single point, 99 runs: from 17 s (10 atoms, 270 k-points) to 3.3 min (50 atoms, 54 k-points) on 16 vCPUs (AMD EPYC), summing to 1.8 h.", "r²SCAN DFPT permittivity and Born charges with their ground state (10 atoms, 135 k-points, 600-point k-mesh for the density and further k-points of its own for the field's response): 2.6 min on 16 vCPUs (AMD EPYC).", "phonopy, phonon spectrum and thermal properties from given force constants (10 atoms): 3 s on 4 vCPUs (AMD EPYC).", "phonopy, phonon density of states from given force constants (10 atoms): 2 s on 4 vCPUs (AMD EPYC).", "phonopy, phonon dispersion from given force constants (10 atoms): 2 s on 4 vCPUs (AMD EPYC).", "Together these used 30 vCPU-hours."]}}